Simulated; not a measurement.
{"formula": "Ta2Nb5Co6", "space_group": "R-3m", "property": "orbital make-up of the electronic states", "method": {"name": "r²SCAN, with Löwdin's projections of the states", "program": "our DFT code", "known_error": "In our tests on 61 crystals, our DFT code and VASP agreed within 0.05 eV on a centre and 1 point on a share nine times in ten, but another choice of orbitals often changes a share by 10 to 60% of itself, and typically moves a centre by 0.1 eV, or by 0.3 for an early metal's d and 0.7 for a metal's p."}, "notes": ["Our DFT code projects the states on free atoms' orbitals, made orthogonal by Löwdin's method, and our own script averages over energy, so counts and shares are approximate.", "A shell's centre is the mean energy of the middle 80% of its filled states, over all its element's atoms, and its marks are the means around their 10% and 90% points. Its count includes its share of the bonds, so a formally empty shell has one too.", "Energies are from the Fermi level, and states are counted down to −12 eV, or −17 for Ta 5d and Nb 4d. A shell may have gaps between its marks, so its centre is a mean and needn't be a level. Weight in a distant band can pull a mark far out, and the centre too.", "Densities of states are of both spins, and are converged to about 5%, except beside narrow peaks and in dips. Those at the Fermi level are averaged over about 0.1 eV, so beside a steep edge they take in its tail.", "The rest of the states lies in shells that aren't named, such as most elements' outer s, or in no orbital, as between the atoms. Most metals' empty p shells aren't projected on, so their neighbours' counts and shares take in part of that weight.", "These states are calculated without spin–orbit coupling, which would split Ta 5d.", "The remaining notes are on the crystal's structure and ground state.", "r²SCAN puts the magnetic metals Cr, Fe and Co too low in energy beside many of their compounds, so one that has been made can seem unstable, most of all where that element is among its competing phases.", "r²SCAN can give a metal moments that are too large, or that the real one lacks, and can choose the wrong order."], "caution": "The crystal's structure or ground state is in some doubt; see the notes after the results.", "structure": {"cell": {"a": 4.944, "c": 26.409}, "sites": [["Ta", "6c", 0, 0, 0.4496], ["Nb", "3a", 0, 0, 0], ["Nb", "6c", 0, 0, 0.1654], ["Nb", "6c", 0, 0, 0.3456], ["Co", "18h", 0.1628, 0.8372, 0.7454]], "relaxed_in": "r²SCAN", "starting_structure": "a calculated one, made by putting other elements into a structure from the Materials Project or the Crystallography Open Database and relaxing it with the learned potential PET-OMat"}, "values": {"filled_shells": {"Ta 5d": {"electrons_per_atom": 4.1, "centre_eV": -2.36, "lower_mark_eV": -4.4, "upper_mark_eV": -0.6}, "Nb 4d": {"electrons_per_atom": 4.3, "centre_eV": -2.33, "lower_mark_eV": -4.5, "upper_mark_eV": -0.5}, "Co 3d": {"electrons_per_atom": 7.8, "centre_eV": -2.31, "lower_mark_eV": -4.0, "upper_mark_eV": -0.7}}, "states_at_the_fermi_level_per_eV_per_atom": 0.9, "mean_states_per_eV_per_atom_in_ranges_from_the_fermi_level": {"−1.5 to 0 eV": 1.23, "−0.3 to 0 eV": 0.95, "0 to 0.3 eV": 0.88, "0 to 1.5 eV": 0.91}, "shares_at_the_fermi_level_percent": {"Co 3d": 39, "Nb 4d": 38, "Ta 5d": 12, "the rest": 11}, "states_at_the_fermi_level_per_eV_per_atom_of_its_element": {"Ta 5d": 0.72, "Nb 4d": 0.89, "Co 3d": 0.76}}, "ground_state": {"method": "r²SCAN", "program": "our DFT code", "energy_above_hull_meV_per_atom": 48, "magnetic_order": "antiferromagnetic"}, "notes_on_the_results": {"notes": ["Within 1.5 eV of the Fermi level the density of states, per eV and atom and averaged over about 0.1 eV, is highest (1.54) at −0.95 eV. Within 1.5 eV of the Fermi level it is lowest (0.79) at +0.75 eV.", "The remaining notes are on the crystal's structure and ground state.", "Another structure of this formula, one from OQMD in space group R-3m too but with its atoms arranged differently, lies 9 meV per atom below the crystal.", "In its magnetic order, a distortion strains the crystal by up to 1.7% and shifts atoms by up to 0.01 Å, which is averaged out in the structure that is given."]}, "run_times": {"this_property": ["Our DFT code, r²SCAN single point with density of states (13 atoms, 9×9×9 k-mesh, 16×16×16 k-mesh for the density of states, spin-polarised): 13 min on 16 vCPUs (AMD EPYC)."]}}